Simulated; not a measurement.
{"step": "Cu(Cp)* + O* → Cu* + cyclo[CH(O)CHCHCHCH]*", "abbreviations": {"Cp": "cyclopentadienyl, C5H5"}, "face": "Cu(111)", "about": "Part of a network of reactions for the thermal atomic layer deposition of Cu on itself. The slab was cut from the crystal at rev-vdW-DF2's lattice (a = 3.608 Å), and is 6.2 Å thick, with its lowest 50% of atoms held. In rev-vdW-DF2's tests of this slab with Cl, CO and an adatom, a finer k-mesh than the energies' moved an energy of adsorption by up to 0.02 eV (1.4%), a wider cell (where the site was the same) by 0.03 eV (2.2%), and more held layers by 0.04 eV (3.0%), where the percentages are of those energies' mean size.", "method": "Plane-wave PAW DFT in our DFT code. rev-vdW-DF2 made the structures and vibrations, from starts that learned potentials proposed, and r²SCAN+rVV10, optB88-vdW and RPBE are single points on those structures. optB88-vdW is close kin to rev-vdW-DF2, so their agreement shows little, and RPBE has no dispersion, so it binds large fragments too weakly. A star marks what is adsorbed. Each fragment is alone in its cell on a clean face, where a film that grows is crowded and rough. Energies are electronic, with no zero-point energy unless they say so. The slab is Cu64, with its lowest 32 atoms held, in a cell of 0.90 nm² by 22.5 Å, with a dipole correction. Its k-mesh is 2×2 shifted for structures and 4×4 shifted for energies, which are extrapolated from a Gaussian smearing of 0.2 eV. Each energy had a search for lower electronic states. rev-vdW-DF2's also tested for a magnet, and the other methods have spin only where it found one. Wavenumbers are with the slab held still, so by the reduced mass the stretch of a bond to one of its atoms is too low, by up to about half where that atom is much the lighter. Reactants and products are each at their lowest found, and apart, from runs that aren't among those timed here. Atoms count as bonded within 1.22 times the sum of their covalent radii plus 0.1 Å, and hollows of different stacking aren't told apart.", "search": "The learned potential PET-MAD began 64 scans, and refined the lowest. Another learned potential climbed from 32 copies of the lowest tops. DFT tried 2 of the lowest paths, and a lower one may exist. Moves between sites and conformers are taken to be faster than the step. One calculator jumped between all these structures, which is the likely cause of any warning on its trajectory's energy.", "known_errors": ["Against 15 barriers of small molecules on Ru, Rh, Ir and NiAl, derived from measurements (three are those of functionals that match molecular beams, one of them RPBE), the mean absolute error was 0.41 eV (46% of the mean size) in rev-vdW-DF2, 0.50 (55%) in r²SCAN+rVV10, 0.35 (39%) in optB88-vdW and 0.16 (18%) in RPBE. On average rev-vdW-DF2 put the 7 from the gas 0.56 eV (77%) too low, the 5 splittings on the surface 0.29 eV (31%) too low and the 3 recombinations 0.28 eV (22%) too high. In rev-vdW-DF2, 29 differences between them of over 0.2 eV (0.87 on average) were 58% off, and 86% had the right sign. So rev-vdW-DF2 missed our pass mark (0.2 eV and 25%, with differences under 50% off and 85% right in sign). RPBE met it. Trends between faces are barely tested. No measured case had a halogen, a precursor or a large ligand, or was on Mo or a silicide.", "In all 26 whole reactions that were checked against tabulated enthalpies (of metal halides, carbonyls and RuO₄), all four methods put the way from the gaseous precursor to the film too far uphill, by a mean 1.6 to 1.9 eV a molecule (47% to 57% of the mean size). Their spread doesn't show this error, and how it's shared among the steps is unknown.", "A random 162 steps were searched again on PET-MAD alone, about three times as hard and from another seed. In rev-vdW-DF2 its top was over 0.1 eV lower (about 14% of a typical barrier) in 24, and that much higher in 11. Only 10 of the lower ones were converged saddles that lead to the products, and those were at most 0.5 eV lower.", "As a test of the program alone, VASP made r²SCAN+rVV10 single points on the same structures for 1099 steps of smaller fragments without spin. Its barriers differed from our DFT code's by a mean 0.004 eV (0.6% of their mean size), and by at most 0.03."], "outcome": "The top is a saddle that was converged on DFT's forces, with a negative curvature along its mode. DFT relaxations from its two sides gave the structures before and after it. Those could stop at 0.05 eV/Å, so either may be a shelf and no true minimum. It's the highest point of a path of several stages, not all of which DFT followed.", "top_above_the_reactants_eV": {"rev-vdW-DF2": 0.98, "r²SCAN+rVV10": 1.27, "optB88-vdW": 0.89, "RPBE": 1.17, "range": "0.38 eV, 35% of their mean size (0.38 eV without RPBE)"}, "reaction_energy_eV": {"rev-vdW-DF2": 0.81, "r²SCAN+rVV10": 0.94, "optB88-vdW": 0.84, "RPBE": 1.36, "range": "0.55 eV, 56% of their mean size (0.13 eV without RPBE)", "signs": "agree"}, "rates": {"about": "By transition-state theory, at kT/h over the highest in free energy of the top and the two sides, with no tunnelling, diffusion or count of equivalent paths. Where two fragments meet, a constant is per site, and is to be multiplied by both coverages. The adsorbate's atoms vibrate harmonically on a rigid slab, with imaginary modes and those under 50 cm⁻¹ raised to that, which understates the entropy of what is loosely bound.", "°C": [200, 300, 400], "forward": {"rev-vdW-DF2_zero_point_change_to_the_top_eV": 0.01, "rev-vdW-DF2_prefactor_over_the_top_at_300_°C_per_s": "3.0e+12", "log10_rate_constant_per_s": {"rev-vdW-DF2": [1.9, 3.8, 5.1], "r²SCAN+rVV10": [-1.1, 1.3, 3.0], "optB88-vdW": [2.9, 4.6, 5.7], "RPBE": [-2.0, 0.6, 2.4], "range": [4.9, 4.0, 3.3], "range_without_RPBE": [4.0, 3.3, 2.7]}}, "backward": {"rev-vdW-DF2_zero_point_change_to_the_top_eV": 0.02, "rev-vdW-DF2_prefactor_over_the_top_at_300_°C_per_s": "1.2e+13", "log10_rate_constant_per_s": {"rev-vdW-DF2": [11.0, 11.4, 11.6], "r²SCAN+rVV10": [9.4, 10.1, 10.5], "optB88-vdW": [12.3, 12.4, 12.6], "RPBE": [13.0, 13.1, 13.1], "range": [3.6, 3.0, 2.6], "range_without_RPBE": [2.9, 2.3, 2.1]}}}, "in_rev-vdW-DF2": {"apart": {"Cu(Cp)*": "Cu to 3 Cu", "O*": "O to 3 Cu", "Cu*": "Cu to 3 Cu", "cyclo[CH(O)CHCHCHCH]*": "O to 2 Cu; C to 1 Cu (×3)"}, "along_the_path": {"before": {"eV_against_the_top_on_the_structures_mesh": -0.56, "parting_Cu1–C8_Å": 2.11, "forming_C4–O12_Å": 1.41, "bonded": "Cu to 3 Cu; O to 2 Cu"}, "top": {"eV_against_the_top_on_the_structures_mesh": 0.0, "parting_Cu1–C8_Å": 3.12, "forming_C4–O12_Å": 1.44, "bonded": "Cu to 4 Cu; O to 3 Cu"}, "after": {"eV_against_the_top_on_the_structures_mesh": -0.05, "parting_Cu1–C8_Å": 3.78, "forming_C4–O12_Å": 1.44, "bonded": "Cu to 3 Cu; O to 3 Cu"}}, "at_the_top": {"bonds_to_the_slab_Å": {"Cu1–Cu(s)": [2.33, 2.33, 2.69, 2.8], "O12–Cu(s)": [2.02, 2.03, 2.09]}, "own_bonds_Å": {"C2–C4": 1.51, "C4–C6": 1.51, "C6–C8": 1.35, "C2–C10": 1.35, "C8–C10": 1.47, "C4–O12": 1.44}, "bader_charge_e": -0.57, "bader_charges_e": {"Cu1": 0.02, "C2": -0.06, "C4": 0.48, "C6": -0.06, "C8": -0.05, "C10": -0.03, "O12": -1.06}, "work_function_eV": {"clean": 5.02, "with_it": 4.17}, "d_band_centre_of_the_bonded_atoms_when_clean_eV": -2.44, "largest_move_of_a_slab_atom_Å": 0.13, "wavenumbers_cm-1": "43i 30 41 70 94 115 168 180 200 283 377 549 575 684 692 775 812 863 896 912 946 992 1004 1065 1088 1205 1217 1262 1339 1494 1572 2856 3060 3107 3121 3128", "structure_Å": "Cu1 0.00 0.00 1.83; C2 -2.99 3.57 3.07; H3 -3.18 4.63 2.93; C4 -4.01 2.50 2.73; H5 -4.90 2.60 3.38; C6 -3.28 1.22 3.08; H7 -3.72 0.23 2.96; C8 -2.07 1.52 3.60; H9 -1.34 0.81 4.00; C10 -1.89 2.99 3.59; H11 -0.99 3.50 3.93; O12 -4.44 2.55 1.36; Cu(s) -1.88 1.07 0.05; Cu(s) -0.73 -1.16 -0.06; Cu(s) 0.62 1.20 -0.06; Cu(s) 1.79 -1.05 0.11; Cu(s) -3.16 3.37 0.02; Cu(s) -4.51 1.03 0.03; Cu(s) -5.86 3.38 0.07"}}, "notes": ["In RPBE the top lies below the reactants or the products, so the barrier is only the rise to the higher of those."], "run_times": ["a search for a fragment's poses with the learned potential PET-MAD (75 atoms): 549 s on 16 vCPUs (AMD EPYC).", "a search for a step's saddles with the learned potential PET-MAD (76 atoms): 4,176 s on 16 vCPUs (AMD EPYC).", "rev-vdW-DF2 search for a saddle and its ends in our DFT code, with the learned potential PET-MAD choosing the steps (76 atoms): 5,076 s on 16 vCPUs (Intel Xeon).", "rev-vdW-DF2 relaxation of a slab in our DFT code (64 atoms): 33 s on 16 vCPUs (AMD EPYC).", "rev-vdW-DF2 single point on a slab in our DFT code, with a search for lower electronic states, 3 runs (64 to 76 atoms): 61 to 478 s each on 16 vCPUs (AMD EPYC, Intel Xeon).", "r²SCAN+rVV10 single point on a slab in our DFT code, with a search for lower electronic states, 2 runs (64 to 76 atoms): 156 to 978 s each on 16 vCPUs (AMD EPYC, Intel Xeon).", "optB88-vdW single point on a slab in our DFT code, with a search for lower electronic states, 2 runs (64 to 76 atoms): 51 to 81 s each on 16 vCPUs (AMD EPYC).", "RPBE single point on a slab in our DFT code, with a search for lower electronic states, 2 runs (64 to 76 atoms): 42 to 231 s each on 16 vCPUs (AMD EPYC, Intel Xeon).", "searches for saddles and their ends with a learned potential, and not DFT (76 atoms): 27 s on one shared H100.", "rev-vdW-DF2 force constants of an adsorbate by finite differences in our DFT code, 2 runs (76 atoms): 919 to 1,008 s each on 16 vCPUs (Intel Xeon)."]}